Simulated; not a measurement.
{"material": "RuAl on c-BN(110)", "family": "contacts to nitride semiconductors", "design": {"semiconductor": "c-BN", "face": "(110)", "contact": "RuAl"}, "name": "RuAl on c-BN(110)", "semiconductor": "c-BN", "semiconductor_face": "(110)", "contact": "RuAl", "contact_structure": "CsCl type", "contact_space_group": "Pm-3m", "spin": "none, so any magnetic order is left out", "terminating_element": null, "segregated_element": null, "method": "Periodic cells of alternating semiconductor and contact, each with two interfaces and its own orientation of the contact, which takes the strain. The learned potential PET-MAD chose each cell's endings and arrangement. Our DFT code then relaxed all but the semiconductor's middle in r²SCAN (PAW, 480 eV). A barrier joins r²SCAN's Fermi level to the bulk's HSE06 band edges through the electrostatic potential in that middle, with spin–orbit coupling in the valence edge. It and the interface energy are means of the cell's two interfaces. The interface energy is against the bulk semiconductor and the strained contact, whose strain energy is the learned potential's, at the chemical potentials given, which are in the middle of any range that is left free, and against the pure element for any added atoms. That with no reservoir has each cell at the potentials that favour it least, of those that the two crystals allow. A relaxation has settled once its forces are under 0.12 eV/Å and the next step promises under 0.03 eV, or once they are under 0.35 eV/Å and two steps have gained under 0.03 eV.", "check_against_measurements": {"summary": "This method failed its comparison with measurements on such contacts. Against published electron barriers of 13 contacts on GaN and AlN, it was 1.16 eV off (root mean square), though studies of n-type and p-type layers differ by more than that among themselves. Within one study, the difference between two contacts was 1.00 eV off, which is worse than the 0.42 eV of predicting none. AlGaN₂, BN, most compounds and interface energies are unchecked. That comparison came before the search was made to favour stoichiometric faces, and a rerun of most of its cases was still worse than predicting none. The calculated gaps of GaN and AlN are 3.15 and 5.61 eV, against a measured 3.43 (Liu et al., MRS Proceedings) and 6.02 (Physical Review B 82, 075208, 2010). So these values are this method's, and aren't known to be a real contact's.", "properties": {}}, "notes": ["every interface is clean and at 0 K; the search lets the outer 3 to 4 Å of each crystal mix, which for a reactive metal can take up most or all of the contact, as that may be only 11 Å thick", "the search is short and can miss the lowest arrangement, and the barriers have no image lowering or band bending", "the k-mesh is shifted to leave out the zone's centre, so states at a band's very edge aren't sampled; a negative barrier means that the Fermi level lies in the band, and its size is rough", "VASP supplied the band edges' small steps from the k-mesh to the true extrema, and the spin–orbit shift", "in choosing the cells, any more or less N than a stoichiometric face has was priced at whichever end of the semiconductor's range of chemical potentials favours it least"], "electron_barrier_eV": 3.15, "hole_barrier_eV": 2.64, "hse06_band_gap_eV": 5.78, "interface_energy_J_per_m2": 3.67, "interface_energy_with_no_reservoir_J_per_m2": 3.67, "values_are": "means over the cells", "cells_without_a_result": 0, "barrier_standard_error_eV": 0.19, "barrier_standard_error_is": "from the 0.27 eV by which such a contact's cells usually scatter", "chemical_potentials_against_the_elements_eV": {"B": -1.32, "N": -1.32, "Ru": -0.71, "Al": -0.71}, "cells": [{"contact_face": "(110)", "contact_strains_percent": [-1.1, -1.1], "area_angstrom2": 36.9, "formula": "Al21B64N64Ru21", "electron_barrier_eV": 3.29, "hole_barrier_eV": 2.5, "interface_energy_J_per_m2": 3.86, "k_mesh": [6, 4, 1], "largest_force_eV_per_angstrom": 0.296, "relaxation_settled": true, "thickest_mixed_layer_angstrom": 0.0, "contact_atoms": 42, "contact_atoms_over_3.6_angstrom_from_the_semiconductors": 30, "structure_from_the_learned_potential": {"lattice_angstrom": [[5.11, 0.0, 0.0], [0.0, 7.227, 0.0], [-1.279, -1.793, 35.72]], "species": ["Ru", "Al", "Al", "Ru", "Ru", "Al", "Al", "Al", "Al", "Ru", "Ru", "Ru", "N", "B", "N", "B", "B", "N", "N", "B", "B", "N", "B", "N", "B", "N", "N", "B", "N", "B", "N", "B", "N", "N", "B", "B", "B", "B", "N", "B", "N", "B", "N", "N", "B", "B", "N", "N", "B", "N", "B", "N", "N", "N", "N", "N", "B", "B", "B", "B", "N", "N", "N", "N", "B", "B", "B", "B", "N", "N", "N", "N", "B", "B", "B", "B", "N", "N", "N", "N", "B", "B", "B", "B", "N", "N", "N", "N", "B", "B", "B", "B", "N", "N", "N", "N", "B", "B", "B", "B", "B", "N", "N", "N", "B", "B", "N", "B", "N", "N", "N", "B", "N", "B", "B", "B", "B", "N", "B", "B", "N", "B", "N", "N", "B", "N", "N", "N", "B", "B", "N", "B", "B", "N", "B", "N", "B", "N", "B", "N", "Ru", "Ru", "Ru", "Al", "Al", "Al", "Al", "Ru", "Ru", "Al", "Al", "Ru", "Ru", "Al", "Ru", "Al", "Ru", "Al", "Ru", "Al", "Ru", "Al", "Ru", "Al", "Ru", "Al", "Ru", "Al", "Ru", "Al"], "cartesian_positions_angstrom": [[1.463, 3.026, -13.653], [0.623, 0.622, -13.608], [4.01, 3.042, -13.602], [4.857, 5.463, -13.603], [3.174, 0.622, -13.589], [2.308, 5.442, -13.556], [0.59, 4.234, -11.659], [2.368, 1.849, -11.596], [4.022, 6.694, -11.542], [4.933, 1.887, -11.403], [3.17, 4.226, -11.382], [1.433, 6.628, -11.266], [2.566, 2.68, -9.58], [3.795, 5.397, -9.573], [0.007, 6.272, -9.562], [3.854, 1.866, -9.484], [1.249, 1.877, -9.475], [2.544, 6.308, -9.472], [0.007, 2.655, -9.467], [1.288, 5.514, -9.399], [5.103, 0.0, -8.316], [1.278, 0.881, -8.301], [2.562, 3.595, -8.305], [1.281, 4.481, -8.312], [5.102, 3.622, -8.307], [3.828, 0.878, -8.301], [3.828, 4.498, -8.296], [2.558, 0.015, -8.278], [5.112, 6.313, -7.026], [3.83, 5.414, -7.013], [2.555, 2.694, -7.025], [1.276, 1.8, -7.004], [2.55, 6.316, -7.006], [-0.003, 2.707, -7.014], [3.834, 1.796, -7.012], [1.279, 5.411, -7.0], [2.556, 3.606, -5.742], [0.006, 0.0, -5.742], [3.831, 4.513, -5.747], [-0.003, 3.61, -5.734], [1.28, 0.898, -5.746], [2.559, -0.002, -5.73], [3.837, 0.902, -5.743], [1.275, 4.509, -5.744], [3.834, 1.807, -4.46], [3.838, 5.426, -4.467], [0.003, 2.707, -4.467], [2.554, 2.709, -4.468], [1.281, 1.803, -4.466], [5.113, 6.331, -4.471], [1.28, 5.425, -4.464], [2.557, 6.327, -4.46], [3.832, 4.517, -3.194], [3.832, 0.903, -3.194], [1.278, 4.517, -3.194], [1.278, 0.903, -3.194], [0.0, 0.0, -3.194], [0.0, 3.613, -3.194], [2.555, 0.0, -3.194], [2.555, 3.613, -3.194], [0.0, 6.323, -1.916], [0.0, 2.71, -1.916], [2.555, 6.323, -1.916], [2.555, 2.71, -1.916], [1.278, 1.807, -1.916], [1.278, 5.42, -1.916], [3.832, 1.807, -1.916], [3.832, 5.42, -1.916], [1.278, 0.903, -0.639], [1.278, 4.517, -0.639], [3.832, 0.903, -0.639], [3.832, 4.517, -0.639], [2.555, 3.613, -0.639], [2.555, 7.227, -0.639], [5.11, 3.613, -0.639], [5.11, 7.227, -0.639], [2.555, 2.71, 0.639], [2.555, 6.323, 0.639], [0.0, 2.71, 0.639], [0.0, 6.323, 0.639], [3.832, 5.42, 0.639], [3.832, 1.807, 0.639], [1.278, 5.42, 0.639], [1.278, 1.807, 0.639], [3.832, 4.517, 1.916], [3.832, 0.903, 1.916], [1.278, 4.517, 1.916], [1.278, 0.903, 1.916], [0.0, 0.0, 1.916], [0.0, 3.613, 1.916], [2.555, 0.0, 1.916], [2.555, 3.613, 1.916], [0.0, 6.323, 3.194], [0.0, 2.71, 3.194], [2.555, 6.323, 3.194], [2.555, 2.71, 3.194], [1.278, 1.807, 3.194], [1.278, 5.42, 3.194], [3.832, 1.807, 3.194], [3.832, 5.42, 3.194], [2.557, 3.613, 4.465], [3.832, 4.52, 4.468], [1.279, 4.521, 4.462], [3.836, 0.911, 4.468], [2.562, 0.004, 4.461], [0.002, 3.616, 4.463], [1.278, 0.902, 4.472], [5.109, 0.003, 4.459], [2.557, 2.708, 5.748], [2.559, 6.327, 5.744], [5.11, 6.33, 5.743], [1.279, 5.425, 5.731], [0.004, 2.711, 5.747], [1.282, 1.808, 5.742], [3.835, 1.811, 5.737], [3.837, 5.424, 5.737], [5.111, 3.62, 6.996], [1.274, 4.518, 7.006], [2.559, 0.003, 7.006], [5.109, 0.002, 7.009], [1.279, 0.902, 7.028], [2.55, 3.614, 7.009], [3.832, 0.907, 7.014], [3.83, 4.516, 7.026], [1.285, 5.448, 8.275], [2.555, 6.316, 8.297], [2.546, 2.7, 8.294], [0.0, 2.689, 8.305], [1.278, 1.806, 8.308], [3.822, 1.83, 8.301], [5.116, 6.311, 8.305], [3.829, 5.434, 8.314], [0.018, 3.717, 9.402], [3.845, 0.878, 9.471], [5.081, 0.089, 9.474], [1.268, 4.522, 9.475], [2.584, 0.084, 9.481], [3.844, 4.476, 9.56], [2.515, 3.604, 9.57], [1.287, 0.893, 9.581], [0.152, 4.835, 11.271], [1.893, 2.431, 11.384], [3.655, 0.094, 11.402], [2.741, 4.902, 11.546], [1.091, 0.055, 11.599], [4.422, 2.441, 11.663], [1.031, 3.648, 13.556], [1.894, 6.056, 13.594], [3.581, 3.672, 13.608], [2.73, 1.25, 13.602], [4.454, 6.056, 13.608], [0.184, 1.232, 13.657], [0.183, 4.85, 15.727], [2.735, 4.857, 15.74], [1.883, 2.453, 15.735], [4.431, 2.452, 15.742], [3.58, 0.033, 15.741], [1.036, 0.028, 15.748], [3.586, 3.652, 17.862], [1.03, 3.651, 17.861], [0.178, 1.241, 17.862], [2.731, 1.245, 17.861], [1.885, 6.057, 17.862], [4.442, 6.055, 17.861], [1.882, 2.452, 19.988], [4.431, 2.452, 19.98], [3.58, 0.032, 19.98], [1.036, 0.028, 19.975], [0.182, 4.85, 19.997], [2.734, 4.857, 19.983]]}, "structure_relaxed_in_r2scan": {"lattice_angstrom": [[5.11, 0.0, 0.0], [0.0, 7.227, 0.0], [-1.282, -1.803, 35.742]], "species": ["Ru", "Al", "Al", "Ru", "Ru", "Al", "Al", "Al", "Al", "Ru", "Ru", "Ru", "N", "B", "N", "B", "B", "N", "N", "B", "B", "N", "B", "N", "B", "N", "N", "B", "N", "B", "N", "B", "N", "N", "B", "B", "B", "B", "N", "B", "N", "B", "N", "N", "B", "B", "N", "N", "B", "N", "B", "N", "N", "N", "N", "N", "B", "B", "B", "B", "N", "N", "N", "N", "B", "B", "B", "B", "N", "N", "N", "N", "B", "B", "B", "B", "N", "N", "N", "N", "B", "B", "B", "B", "N", "N", "N", "N", "B", "B", "B", "B", "N", "N", "N", "N", "B", "B", "B", "B", "B", "N", "N", "N", "B", "B", "N", "B", "N", "N", "N", "B", "N", "B", "B", "B", "B", "N", "B", "B", "N", "B", "N", "N", "B", "N", "N", "N", "B", "B", "N", "B", "B", "N", "B", "N", "B", "N", "B", "N", "Ru", "Ru", "Ru", "Al", "Al", "Al", "Al", "Ru", "Ru", "Al", "Al", "Ru", "Ru", "Al", "Ru", "Al", "Ru", "Al", "Ru", "Al", "Ru", "Al", "Ru", "Al", "Ru", "Al", "Ru", "Al", "Ru", "Al"], "cartesian_positions_angstrom": [[1.473, 3.03, -13.688], [0.625, 0.61, -13.601], [4.022, 3.044, -13.601], [4.863, 5.45, -13.616], [3.172, 0.621, -13.621], [2.313, 5.45, -13.532], [0.604, 4.242, -11.655], [2.37, 1.82, -11.612], [4.021, 6.689, -11.563], [4.918, 1.894, -11.452], [3.173, 4.196, -11.382], [1.434, 6.646, -11.304], [2.56, 2.705, -9.581], [3.795, 5.418, -9.564], [0.02, 6.28, -9.564], [3.849, 1.881, -9.502], [1.248, 1.886, -9.484], [2.552, 6.319, -9.485], [0.008, 2.667, -9.498], [1.303, 5.491, -9.45], [5.11, 0.008, -8.334], [1.283, 0.897, -8.308], [2.559, 3.614, -8.311], [1.284, 4.492, -8.31], [5.104, 3.637, -8.315], [3.834, 0.895, -8.314], [3.829, 4.503, -8.297], [2.559, 0.023, -8.3], [5.112, 6.325, -7.031], [3.831, 5.423, -7.023], [2.559, 2.709, -7.025], [1.276, 1.817, -7.017], [2.554, 6.327, -7.012], [0.0, 2.716, -7.022], [3.84, 1.81, -7.023], [1.28, 5.427, -7.014], [2.559, 3.609, -5.743], [-0.002, -0.003, -5.749], [3.833, 4.516, -5.746], [-0.003, 3.612, -5.745], [1.276, 0.898, -5.752], [2.559, -0.0, -5.743], [3.836, 0.905, -5.748], [1.279, 4.511, -5.75], [3.835, 1.805, -4.469], [3.833, 5.415, -4.469], [0.002, 2.707, -4.468], [2.556, 2.705, -4.466], [1.278, 1.802, -4.473], [5.105, 6.323, -4.469], [1.277, 5.421, -4.472], [2.559, 6.322, -4.467], [3.832, 4.517, -3.194], [3.832, 0.903, -3.194], [1.278, 4.517, -3.194], [1.278, 0.903, -3.194], [0.0, 0.0, -3.194], [0.0, 3.613, -3.194], [2.555, 0.0, -3.194], [2.555, 3.613, -3.194], [0.0, 6.323, -1.916], [0.0, 2.71, -1.916], [2.555, 6.323, -1.916], [2.555, 2.71, -1.916], [1.278, 1.807, -1.916], [1.278, 5.42, -1.916], [3.832, 1.807, -1.916], [3.832, 5.42, -1.916], [1.278, 0.903, -0.639], [1.278, 4.517, -0.639], [3.832, 0.903, -0.639], [3.832, 4.517, -0.639], [2.555, 3.613, -0.639], [2.555, 7.227, -0.639], [5.11, 3.613, -0.639], [5.11, 7.227, -0.639], [2.555, 2.71, 0.639], [2.555, 6.323, 0.639], [0.0, 2.71, 0.639], [0.0, 6.323, 0.639], [3.832, 5.42, 0.639], [3.832, 1.807, 0.639], [1.278, 5.42, 0.639], [1.278, 1.807, 0.639], [3.832, 4.517, 1.916], [3.832, 0.903, 1.916], [1.278, 4.517, 1.916], [1.278, 0.903, 1.916], [0.0, 0.0, 1.916], [0.0, 3.613, 1.916], [2.555, 0.0, 1.916], [2.555, 3.613, 1.916], [0.0, 6.323, 3.194], [0.0, 2.71, 3.194], [2.555, 6.323, 3.194], [2.555, 2.71, 3.194], [1.278, 1.807, 3.194], [1.278, 5.42, 3.194], [3.832, 1.807, 3.194], [3.832, 5.42, 3.194], [2.556, 3.614, 4.465], [3.828, 4.52, 4.474], [1.281, 4.517, 4.467], [3.833, 0.902, 4.47], [2.554, 0.002, 4.467], [-0.001, 3.619, 4.469], [1.276, 0.904, 4.47], [5.11, 0.001, 4.468], [2.555, 2.715, 5.744], [2.553, 6.331, 5.748], [5.111, 6.33, 5.748], [1.277, 5.425, 5.739], [-0.001, 2.716, 5.753], [1.278, 1.811, 5.744], [3.831, 1.812, 5.742], [3.833, 5.43, 5.748], [5.107, 3.628, 7.017], [1.274, 4.524, 7.007], [2.562, 0.01, 7.023], [5.108, 0.013, 7.016], [1.279, 0.906, 7.022], [2.547, 3.618, 7.023], [3.834, 0.914, 7.017], [3.826, 4.521, 7.023], [1.282, 5.444, 8.298], [2.556, 6.317, 8.311], [2.546, 2.696, 8.294], [0.001, 2.684, 8.306], [1.277, 1.808, 8.309], [3.822, 1.832, 8.312], [5.115, 6.315, 8.304], [3.83, 5.427, 8.329], [0.023, 3.682, 9.448], [3.842, 0.867, 9.497], [5.079, 0.082, 9.478], [1.27, 4.512, 9.483], [2.571, 0.083, 9.496], [3.85, 4.471, 9.56], [2.515, 3.612, 9.559], [1.279, 0.903, 9.582], [0.153, 4.843, 11.3], [1.891, 2.393, 11.378], [3.637, 0.092, 11.448], [2.74, 4.887, 11.558], [1.089, 0.018, 11.608], [4.432, 2.439, 11.651], [1.032, 3.648, 13.528], [1.891, 6.045, 13.617], [3.581, 3.648, 13.611], [2.74, 1.241, 13.597], [4.453, 6.034, 13.597], [0.191, 1.227, 13.684], [0.191, 4.839, 15.724], [2.746, 4.846, 15.738], [1.867, 2.445, 15.733], [4.416, 2.451, 15.762], [3.608, 0.025, 15.739], [1.061, 0.014, 15.768], [3.586, 3.649, 17.869], [1.031, 3.65, 17.869], [0.188, 1.24, 17.869], [2.74, 1.237, 17.869], [1.911, 6.047, 17.869], [4.466, 6.046, 17.869], [1.867, 2.444, 20.005], [4.416, 2.451, 19.977], [3.608, 0.025, 19.999], [1.06, 0.014, 19.971], [0.19, 4.838, 20.014], [2.745, 4.846, 20.001]]}}, {"contact_face": "(110)", "contact_strains_percent": [4.9, 4.9], "area_angstrom2": 27.7, "formula": "Al14B48N48Ru14", "electron_barrier_eV": 3.0, "hole_barrier_eV": 2.78, "interface_energy_J_per_m2": 3.47, "rough_electron_barriers_at_the_semiconductors_upper_and_lower_faces_from_the_field_in_its_middle_eV": [3.18, 2.83], "k_mesh": [6, 4, 1], "largest_force_eV_per_angstrom": 0.164, "relaxation_settled": true, "thickest_mixed_layer_angstrom": 0.0, "contact_atoms": 28, "contact_atoms_over_3.6_angstrom_from_the_semiconductors": 20, "structure_from_the_learned_potential": {"lattice_angstrom": [[2.555, 3.613, 0.0], [-5.11, 3.613, 0.0], [-1.261, 1.821, 34.994]], "species": ["Al", "Ru", "Ru", "Al", "Al", "Al", "Ru", "Ru", "N", "B", "N", "B", "B", "N", "N", "B", "B", "N", "N", "B", "N", "N", "B", "B", "N", "B", "B", "B", "N", "N", "B", "N", "B", "B", "B", "N", "N", "N", "N", "N", "N", "B", "B", "B", "N", "N", "N", "B", "B", "B", "N", "N", "N", "B", "B", "B", "N", "N", "N", "B", "B", "B", "N", "N", "N", "B", "B", "B", "N", "N", "N", "B", "B", "B", "N", "N", "N", "B", "B", "B", "B", "N", "N", "N", "B", "B", "N", "B", "B", "B", "N", "N", "N", "B", "N", "B", "N", "B", "N", "B", "B", "B", "N", "N", "Ru", "Ru", "Al", "Al", "Al", "Ru", "Ru", "Al", "Ru", "Al", "Ru", "Al", "Ru", "Al", "Ru", "Al", "Ru", "Al", "Ru", "Al"], "cartesian_positions_angstrom": [[-3.87, 3.196, -13.44], [-1.261, 4.044, -13.442], [1.254, 2.286, -13.422], [-1.206, 1.326, -13.398], [-2.538, 5.028, -11.518], [0.029, 3.25, -11.408], [-2.627, 2.198, -11.407], [0.187, 0.492, -11.272], [-2.565, 6.278, -9.589], [1.235, 1.792, -9.538], [0.0, 2.682, -9.538], [-1.28, 1.875, -9.502], [-1.247, 5.509, -9.469], [-2.542, 2.674, -9.433], [1.284, 4.485, -8.314], [0.002, 3.615, -8.304], [-0.001, -0.018, -8.308], [-1.278, 4.502, -8.301], [-3.836, 4.492, -8.282], [-2.551, 3.637, -8.276], [-0.0, 2.702, -7.017], [-2.558, 6.313, -7.022], [-1.276, 1.803, -7.014], [1.276, 1.797, -7.006], [-2.555, 2.701, -7.004], [-1.276, 5.417, -7.006], [0.002, 3.608, -5.74], [0.005, -0.007, -5.74], [-3.828, 4.507, -5.738], [-1.274, 0.894, -5.749], [-2.551, 3.601, -5.732], [-1.276, 4.507, -5.743], [-1.276, 1.805, -4.467], [1.281, 1.805, -4.462], [-1.275, 5.415, -4.466], [-2.552, 6.32, -4.468], [0.002, 2.708, -4.469], [-2.556, 2.706, -4.458], [-1.278, 4.517, -3.194], [-3.832, 4.517, -3.194], [-1.278, 0.903, -3.194], [-2.555, 3.613, -3.194], [-5.11, 3.613, -3.194], [0.0, 3.613, -3.194], [-2.555, 2.71, -1.916], [-2.555, 6.323, -1.916], [0.0, 2.71, -1.916], [-1.278, 5.42, -1.916], [1.278, 1.807, -1.916], [-1.278, 1.807, -1.916], [-1.278, 4.517, -0.639], [-3.832, 4.517, -0.639], [-1.278, 0.903, -0.639], [-2.555, 3.613, -0.639], [0.0, 0.0, -0.639], [0.0, 3.613, -0.639], [-2.555, 2.71, 0.639], [-2.555, 6.323, 0.639], [0.0, 2.71, 0.639], [-1.278, 5.42, 0.639], [-3.832, 5.42, 0.639], [-1.278, 1.807, 0.639], [-1.278, 4.517, 1.916], [-3.832, 4.517, 1.916], [-1.278, 0.903, 1.916], [-2.555, 3.613, 1.916], [-5.11, 3.613, 1.916], [0.0, 3.613, 1.916], [-2.555, 2.71, 3.194], [-2.555, 6.323, 3.194], [0.0, 2.71, 3.194], [-1.278, 5.42, 3.194], [1.278, 1.807, 3.194], [-1.278, 1.807, 3.194], [-3.828, 4.522, 4.467], [-1.276, 0.904, 4.471], [-1.274, 4.521, 4.47], [0.006, 0.006, 4.458], [0.002, 3.613, 4.462], [-2.551, 3.618, 4.462], [1.284, 1.808, 5.741], [-0.004, 2.707, 5.743], [-2.548, 6.33, 5.739], [-2.555, 2.711, 5.74], [-1.281, 1.804, 5.744], [-1.275, 5.421, 5.741], [-3.831, 4.512, 7.006], [0.005, 0.004, 7.01], [-2.555, 3.609, 7.015], [-0.006, 3.607, 7.015], [-1.282, 0.892, 7.022], [-1.28, 4.512, 7.015], [-0.004, 2.693, 8.292], [1.287, 1.843, 8.274], [-2.548, 6.323, 8.308], [-1.282, 1.796, 8.304], [-2.55, 2.685, 8.32], [-1.273, 5.429, 8.3], [-3.81, 4.499, 9.43], [0.039, 0.109, 9.471], [-2.554, 3.694, 9.503], [-0.042, 3.622, 9.538], [-1.278, 4.51, 9.543], [1.273, 4.486, 9.588], [-1.079, 2.303, 11.277], [-3.897, 4.006, 11.405], [-1.24, 5.066, 11.413], [1.306, 3.223, 11.523], [-2.47, 3.143, 13.398], [-0.01, 4.104, 13.426], [-2.526, 5.858, 13.45], [-0.025, 1.397, 13.441], [-1.26, 2.276, 15.486], [1.292, 3.182, 15.46], [-3.812, 4.079, 15.449], [-1.255, 4.985, 15.479], [0.026, 4.08, 17.5], [0.039, 1.36, 17.498], [-2.541, 5.89, 17.499], [-2.553, 3.193, 17.498], [-1.258, 2.279, 19.509], [1.295, 3.184, 19.538], [-3.809, 4.081, 19.548], [-1.254, 4.989, 19.52]]}, "structure_relaxed_in_r2scan": {"lattice_angstrom": [[2.555, 3.613, 0.0], [-5.11, 3.613, 0.0], [-1.257, 1.708, 34.927]], "species": ["Al", "Ru", "Ru", "Al", "Al", "Al", "Ru", "Ru", "N", "B", "N", "B", "B", "N", "N", "B", "B", "N", "N", "B", "N", "N", "B", "B", "N", "B", "B", "B", "N", "N", "B", "N", "B", "B", "B", "N", "N", "N", "N", "N", "N", "B", "B", "B", "N", "N", "N", "B", "B", "B", "N", "N", "N", "B", "B", "B", "N", "N", "N", "B", "B", "B", "N", "N", "N", "B", "B", "B", "N", "N", "N", "B", "B", "B", "N", "N", "N", "B", "B", "B", "B", "N", "N", "N", "B", "B", "N", "B", "B", "B", "N", "N", "N", "B", "N", "B", "N", "B", "N", "B", "B", "B", "N", "N", "Ru", "Ru", "Al", "Al", "Al", "Ru", "Ru", "Al", "Ru", "Al", "Ru", "Al", "Ru", "Al", "Ru", "Al", "Ru", "Al", "Ru", "Al"], "cartesian_positions_angstrom": [[-4.013, 3.49, -13.42], [-1.388, 4.213, -13.524], [1.227, 2.563, -13.364], [-1.188, 1.539, -13.374], [-2.546, 5.16, -11.555], [-0.104, 3.501, -11.436], [-2.69, 2.431, -11.498], [0.099, 0.779, -11.172], [-2.567, 6.321, -9.57], [1.28, 1.838, -9.498], [-0.008, 2.618, -9.628], [-1.303, 1.846, -9.48], [-1.243, 5.521, -9.53], [-2.534, 2.672, -9.466], [1.266, 4.476, -8.302], [-0.008, 3.605, -8.311], [-0.005, -0.009, -8.306], [-1.268, 4.501, -8.331], [-3.833, 4.507, -8.286], [-2.548, 3.639, -8.315], [-0.008, 2.696, -7.036], [-2.55, 6.316, -7.018], [-1.291, 1.801, -7.013], [1.28, 1.802, -7.012], [-2.556, 2.712, -7.017], [-1.27, 5.42, -7.026], [-0.005, 3.608, -5.751], [0.001, -0.005, -5.744], [-3.832, 4.511, -5.74], [-1.281, 0.895, -5.746], [-2.554, 3.607, -5.744], [-1.278, 4.512, -5.75], [-1.278, 1.805, -4.469], [1.276, 1.806, -4.468], [-1.278, 5.419, -4.47], [-2.557, 6.322, -4.468], [-0.002, 2.71, -4.472], [-2.555, 2.708, -4.466], [-1.278, 4.517, -3.194], [-3.832, 4.517, -3.194], [-1.278, 0.903, -3.194], [-2.555, 3.613, -3.194], [-5.11, 3.613, -3.194], [0.0, 3.613, -3.194], [-2.555, 2.71, -1.916], [-2.555, 6.323, -1.916], [0.0, 2.71, -1.916], [-1.278, 5.42, -1.916], [1.278, 1.807, -1.916], [-1.278, 1.807, -1.916], [-1.278, 4.517, -0.639], [-3.832, 4.517, -0.639], [-1.278, 0.903, -0.639], [-2.555, 3.613, -0.639], [0.0, 0.0, -0.639], [0.0, 3.613, -0.639], [-2.555, 2.71, 0.639], [-2.555, 6.323, 0.639], [0.0, 2.71, 0.639], [-1.278, 5.42, 0.639], [-3.832, 5.42, 0.639], [-1.278, 1.807, 0.639], [-1.278, 4.517, 1.916], [-3.832, 4.517, 1.916], [-1.278, 0.903, 1.916], [-2.555, 3.613, 1.916], [-5.11, 3.613, 1.916], [0.0, 3.613, 1.916], [-2.555, 2.71, 3.194], [-2.555, 6.323, 3.194], [0.0, 2.71, 3.194], [-1.278, 5.42, 3.194], [1.278, 1.807, 3.194], [-1.278, 1.807, 3.194], [-3.829, 4.516, 4.467], [-1.279, 0.902, 4.467], [-1.278, 4.518, 4.469], [0.001, 0.002, 4.472], [-0.002, 3.612, 4.47], [-2.553, 3.612, 4.47], [1.276, 1.805, 5.747], [-0.003, 2.708, 5.742], [-2.556, 6.322, 5.748], [-2.556, 2.706, 5.746], [-1.278, 1.803, 5.746], [-1.281, 5.419, 5.749], [-3.829, 4.52, 7.018], [0.005, 0.006, 7.023], [-2.56, 3.612, 7.016], [-0.001, 3.611, 7.018], [-1.277, 0.898, 7.018], [-1.282, 4.511, 7.025], [-0.005, 2.702, 8.292], [1.282, 1.84, 8.312], [-2.548, 6.316, 8.321], [-1.285, 1.8, 8.307], [-2.56, 2.681, 8.309], [-1.28, 5.419, 8.309], [-3.809, 4.48, 9.468], [0.036, 0.104, 9.508], [-2.566, 3.672, 9.483], [-0.02, 3.632, 9.523], [-1.282, 4.472, 9.578], [1.27, 4.507, 9.575], [-1.112, 2.451, 11.221], [-3.94, 4.154, 11.492], [-1.3, 5.223, 11.406], [1.28, 3.316, 11.524], [-2.436, 3.24, 13.372], [-0.038, 4.264, 13.397], [-2.645, 5.931, 13.455], [-0.159, 1.589, 13.432], [-1.336, 2.389, 15.558], [1.265, 3.347, 15.435], [-3.805, 4.285, 15.329], [-1.297, 5.156, 15.442], [0.025, 4.304, 17.42], [0.098, 1.465, 17.47], [-2.588, 6.034, 17.469], [-2.675, 3.429, 17.472], [-1.328, 2.402, 19.401], [1.225, 3.386, 19.462], [-3.811, 4.289, 19.604], [-1.244, 5.131, 19.453]]}}], "run_times": ["structure search with the learned potential PET-MAD, 3 runs (124 to 205 atoms): 599 to 1,147 s each on 16 vCPUs (AMD EPYC).", "r²SCAN relaxation in our DFT code, 2 runs (124 to 170 atoms): 307 to 617 s each on 16 vCPUs (Intel Xeon).", "r²SCAN single point in our DFT code (170 atoms): 637 s on 16 vCPUs (Intel Xeon).", "r²SCAN single point in our DFT code (124 atoms): 101 s on 16 vCPUs (Intel Xeon)."]}